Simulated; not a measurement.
{"formula": "Na2Ag3OsO6", "space_group": "C2/m", "property": "Bader charges", "method": {"name": "r²SCAN, with Bader's analysis of the density", "program": "our DFT code", "known_error": "In our tests on over 100 crystals, our DFT code's and VASP's mean charges of an element differed by 0.01 e in the median, and by about 0.3 e at most, in perchlorates, where our DFT code's match a calculation with all the electrons."}, "notes": ["A Bader charge is not an oxidation state: in a salt it's usually smaller, and in an alloy it also counts how the atoms share the space.", "Our own script averages the atoms' charges, and gives any maximum of the density on a bond between two like atoms of a non-metal or metalloid to those atoms.", "The values leave out spin–orbit coupling.", "The remaining notes are on the crystal's structure and ground state.", "With spin–orbit coupling a gap in r²SCAN is usually too narrow, so it needn't be nearer the real one than the gap without.", "The magnetic orders were compared without spin–orbit coupling, which is strong on Os, and can change which is lowest.", "r²SCAN can choose the wrong magnetic order, or give one to a crystal that really has none."], "caution": "The crystal's structure or ground state is in some doubt; see the notes after the results.", "values": {"mean_charges_e": {"Na": 0.88, "Ag": 0.55, "Os": 2.77, "O": -1.03}, "mean_basin_volumes_Å3": {"Na": 7.6, "Ag": 21.1, "Os": 9.4, "O": 13.6}}, "structure": {"cell": {"a": 5.62, "b": 9.691, "c": 6.525, "beta": 107.83}, "sites": [["Na", "4g", 0, 0.1665, 0], ["Ag", "2c", 0, 0, 0.5], ["Ag", "4h", 0, 0.349, 0.5], ["Os", "2b", 0, 0.5, 0], ["O", "4i", 0.1642, 0, 0.8281], ["O", "8j", 0.0769, 0.361, 0.8288]], "relaxed_in": "r²SCAN", "starting_structure": "a calculated one from the Alexandria database"}, "ground_state": {"method": "r²SCAN", "program": "our DFT code", "energy_above_hull_meV_per_atom": 10, "magnetic_order": "antiferromagnetic"}, "notes_on_the_results": {"notes": ["The remaining notes are on the crystal's structure and ground state.", "Without a U, the gap in r²SCAN of a compound with moments on an open d shell can be several times too narrow."]}, "run_times": {"this_property": ["Our DFT code, r²SCAN single point with Bader charges (24 atoms, 288 k-points, spin-polarised): 2.9 min on 16 vCPUs (Intel Xeon)."]}}